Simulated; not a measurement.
{"formula": "CrP4O12", "space_group": "P2_1", "property": "electric field gradients and quadrupole couplings", "method": {"name": "r²SCAN+U (U = 1 eV on Cr)", "program": "dft", "known_error": "In our tests on 74 crystals, none a known magnet or with a U, 83 quadrupole couplings lay typically 10% from the measured ones, but small ones can be far off, and in four salts with nearly degenerate d orbitals Fe's Mössbauer splittings were mostly 1.6 to 3 times too large."}, "notes": ["The gradients are for atoms at rest. Vzz is the tensor's principal value of largest size. A coupling is the size of eQVzz/h, for the isotope's tabulated quadrupole moment Q (Stone, IAEA, INDC(NDS)-0833, 2021). A site's number counts its element's sites in the structure's order.", "The gradients are those of the magnetic state, whose order, uneven filling of the orbitals or slight distortion can give a site a gradient or an asymmetry that the structure's symmetry forbids. Where it makes a site's atoms differ, the largest is given. An NQR line leaves out the hyperfine field of that order, which would split it.", "The remaining notes are on the crystal's structure and ground state.", "r²SCAN+U can choose the wrong magnetic order, or give one to a crystal that really has none."], "caution": "Some of these results are doubtful; see the notes after them.", "structure": {"cell": {"a": 5.076, "b": 13.355, "c": 7.351, "beta": 101.32}, "sites": [["Cr", "2a", 0.0027, -0.0011, 0.0082], ["P", "2a", 0.2826, 0.5918, 0.364], ["P", "2a", 0.3788, 0.9476, 0.4013], ["P", "2a", 0.472, 0.363, 0.9313], ["P", "2a", 0.4756, 0.1359, 0.9434], ["O", "2a", 0.1308, 0.6819, 0.3876], ["O", "2a", 0.126, 0.5081, 0.2442], ["O", "2a", 0.1433, 0.9924, 0.2629], ["O", "2a", 0.1981, 0.378, 0.9765], ["O", "2a", 0.2055, 0.1213, 0.9932], ["O", "2a", 0.2956, 0.5791, 0.942], ["O", "2a", 0.3268, 0.8971, 0.5653], ["O", "2a", 0.3036, 0.923, 0.9592], ["O", "2a", 0.419, 0.5415, 0.553], ["O", "2a", 0.448, 0.7501, 0.0317], ["O", "2a", 0.4541, 0.378, 0.7165], ["O", "2a", 0.4595, 0.1143, 0.7303]], "relaxed_in": "r²SCAN+U (U = 1 eV on Cr)", "starting_structure": "a calculated one from the Materials Project"}, "values": {"sites": {"Cr": {"Vzz_1e21_V_per_m2": 6.54, "asymmetry": 0.95, "isotope": "53Cr", "quadrupole_coupling_size_MHz": 23.7, "highest_NQR_line_MHz": 13.5}, "P1": {"Vzz_1e21_V_per_m2": -7.42, "asymmetry": 0.5}, "P2": {"Vzz_1e21_V_per_m2": -8.61, "asymmetry": 0.3}, "P3": {"Vzz_1e21_V_per_m2": -5.62, "asymmetry": 0.57}, "P4": {"Vzz_1e21_V_per_m2": -5.5, "asymmetry": 0.81}, "O1": {"Vzz_1e21_V_per_m2": 6.2, "asymmetry": 0.49, "Vzz_axis": "towards a neighbouring P", "isotope": "17O", "quadrupole_coupling_size_MHz": 3.84, "highest_NQR_line_MHz": 1.1}, "O2": {"Vzz_1e21_V_per_m2": 8.27, "asymmetry": 0.57, "Vzz_axis": "at 15° to its shortest bond (to P)", "isotope": "17O", "quadrupole_coupling_size_MHz": 5.12, "highest_NQR_line_MHz": 1.45}, "O3": {"Vzz_1e21_V_per_m2": 9.52, "asymmetry": 0.25, "Vzz_axis": "at 12° to its shortest bond (to P)", "isotope": "17O", "quadrupole_coupling_size_MHz": 5.9, "highest_NQR_line_MHz": 1.75}, "O4": {"Vzz_1e21_V_per_m2": 9.84, "asymmetry": 0.29, "Vzz_axis": "at 16° to its shortest bond (to P)", "isotope": "17O", "quadrupole_coupling_size_MHz": 6.09, "highest_NQR_line_MHz": 1.8}, "O5": {"Vzz_1e21_V_per_m2": 9.89, "asymmetry": 0.29, "Vzz_axis": "at 15° to its shortest bond (to P)", "isotope": "17O", "quadrupole_coupling_size_MHz": 6.12, "highest_NQR_line_MHz": 1.81}, "O6": {"Vzz_1e21_V_per_m2": 10.2, "asymmetry": 0.3, "Vzz_axis": "at 14° to its shortest bond (to P)", "isotope": "17O", "quadrupole_coupling_size_MHz": 6.33, "highest_NQR_line_MHz": 1.87}, "O7": {"Vzz_1e21_V_per_m2": 6.52, "asymmetry": 0.28, "Vzz_axis": "towards a neighbouring P", "isotope": "17O", "quadrupole_coupling_size_MHz": 4.03, "highest_NQR_line_MHz": 1.19}, "O8": {"Vzz_1e21_V_per_m2": 10.3, "asymmetry": 0.25, "Vzz_axis": "at 14° to its shortest bond (to P)", "isotope": "17O", "quadrupole_coupling_size_MHz": 6.4, "highest_NQR_line_MHz": 1.9}, "O9": {"Vzz_1e21_V_per_m2": 13.6, "asymmetry": 0.31, "Vzz_axis": "at 23° to its shortest bond (to P)", "isotope": "17O", "quadrupole_coupling_size_MHz": 8.41, "highest_NQR_line_MHz": 2.48}, "O10": {"Vzz_1e21_V_per_m2": 15.1, "asymmetry": 0.16, "Vzz_axis": "along b", "isotope": "17O", "quadrupole_coupling_size_MHz": 9.32, "highest_NQR_line_MHz": 2.78}, "O11": {"Vzz_1e21_V_per_m2": 13.7, "asymmetry": 0.32, "Vzz_axis": "at 24° to its shortest bond (to P)", "isotope": "17O", "quadrupole_coupling_size_MHz": 8.5, "highest_NQR_line_MHz": 2.5}, "O12": {"Vzz_1e21_V_per_m2": 12.9, "asymmetry": 0.51, "Vzz_axis": "at 26° to its shortest bond (to P)", "isotope": "17O", "quadrupole_coupling_size_MHz": 8.01, "highest_NQR_line_MHz": 2.29}}}, "ground_state": {"method": "r²SCAN+U", "program": "dft", "energy_above_hull_meV_per_atom": 65, "magnetic_order": "ferromagnetic", "kind_of_order_is_decided_in_this_method": false}, "notes_on_the_results": {"notes": ["By Löwdin's projections, O10's p orbital along the axis of Vzz holds 1.48 electrons, and the two across it 1.82 each on average; O11's p orbital along the axis of Vzz holds 1.47 electrons, and the two across it 1.80 each on average; O9's p orbital along the axis of Vzz holds 1.47 electrons, and the two across it 1.80 each on average. These counts move charge from anions to cations, so they compare only between sites with like neighbours, and to about 0.03 electron. In our tests such counts followed large changes of a gradient, but not always those of about 10%.", "Where the asymmetry is near 1, Vzz's sign and axis say little.", "The remaining notes are on the crystal's structure and ground state.", "The magnetic order is undecided, since the lowest states are too close to rank with confidence.", "The electrons with a U may settle in several states, and this is the lowest that a search found in this cell.", "In our tests on oxides of tetravalent or pentavalent Cr, so narrow a gap in r²SCAN with a U was typically a quarter of HSE06's. So it may be several times too narrow, though the only one that we could set against measurement was too wide."]}, "run_times": {"this_property": ["r²SCAN+U single point with electric field gradients (34 atoms, 80 k-points, spin-polarised): 59 s on 16 vCPUs (AMD EPYC).", "r²SCAN+U single point (34 atoms, 80 k-points, spin-polarised): 81 s on 16 vCPUs (AMD EPYC).", "Together these used 37 vCPU-minutes."]}}